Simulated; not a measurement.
{"reaction": "BMe3(C2H4) → BMe3 + C2H4", "what": "Loss of C2H4 from (ethylene)trimethylboron as a neutral molecule, in the gas", "ligands": {"Me": "methyl", "C2H4": "ethylene"}, "about": "Each species is calculated as one uncharged molecule in vacuum, in its lowest form found, whatever its form in a real solid, liquid or vapour. Molecules are chosen to fill series, and some have never been made.", "series": ["Loss of C2H4 from MMe3(C2H4) as a neutral molecule, in the gas", "Loss of L from BMe3L as a neutral molecule, in the gas", "Loss of C2H4 from B(C2H4)Z3 as a neutral molecule, in the gas"], "method": {"program": "The DFT code, in Gaussian basis sets, with all electrons and scalar relativity (X2C).", "structures": "Shapes, conformers and spins were searched with the learned potential OrbMol-v2. The lowest few of each spin were then relaxed in PBE0-D3(BJ), which also gave the harmonic vibrations. That used x2c-TZVPPall on C and H, and the energies' basis on other atoms.", "energies": "Single points on those structures, each with a search for lower electronic states, in x2c-TZVPPall (quadruple zeta from K on) with added diffuse functions, and with no counterpoise correction. Open shells are unrestricted, and so is a singlet where that lowers it. Each species has the spin that is lowest in ωB97M-V, which is the main method. ωB97M(2) is a double hybrid.", "CCSD(T)": "On restricted Hartree–Fock orbitals, in x2c-TZVPPall, plus MP2's change on going to x2c-QZVPPall with added diffuse functions. Hf to Hg instead have cc-pwCVTZ-PP and cc-pwCVQZ-PP, with core potentials. The valence is correlated, with any shells just under it, and the rest is frozen. It isn't extrapolated to a complete basis.", "thermal_terms": "An ideal gas at 1 bar, of rigid rotors with PBE0-D3(BJ)'s unscaled harmonic vibrations. The entropy of modes under about 100 cm⁻¹ is damped by Grimme's formula. Only one conformer counts, so entropies and free energies of floppy molecules are rough. All the methods share these terms, and the spin–orbit shift.", "charges_and_bond_orders": "Intrinsic charges and spin populations come from the DFT code's own form of intrinsic atomic orbitals, and bond orders are Wiberg–Mayer indices in similar orbitals.", "spin_orbit_coupling": "Only degenerate radicals' first-order lowering is counted, from their PBE0 orbitals, or for a free atom from the DFT code's built-in PBE atom."}, "check_against_measurements": "On 25 measured binding enthalpies of neutral ligands (mostly CO on transition metals, and amines and ethers on group 13), ωB97M-V is off by a mean of 13 kJ/mol (12%), and misses the marks that were set beforehand. Its changes between like molecules are 52% off, and 23 of the 27 clear ones have the right sign. The other methods' mean errors are PBE0-D3(BJ) 14% (a miss), r²SCAN-D4 17% (a miss), ωB97M(2) 27% (a miss), CCSD(T) 9.9% on 18. CCSD(T)'s leaves out 2 cases with a free Cu atom or opposed spins, withheld by a rule made after this check showed that such values can be far off.", "check_of_the_search": "Of 139 random reactions that were searched again, with 2.5 times the effort and other random starts, 0 of 263 species and 2 of 32 saddles came out over 4 kJ/mol lower. The largest fall in a barrier was 41 kJ/mol (13%). The reaction enthalpies moved by a mean of 0.1 kJ/mol (0.04%). That leaves out 1 whose repeat hadn't ended.", "products_less_reactants": {"enthalpy_at_298_K_kJ_per_mol": {"ωB97M-V": 4.3, "PBE0-D3(BJ)": 4.4, "r²SCAN-D4": 4.4, "ωB97M(2)": 3.2, "CCSD(T)": 4.5}, "agreement": "The 5 values leave its sign open, as at least one is within 4 kJ/mol of zero. They span 1 kJ/mol, or 29% of ωB97M-V's.", "its_parts_kJ_per_mol": {"ωB97M-V electronic energy": 9.4, "spin–orbit shift": 0.0, "PBE0-D3(BJ) zero-point energy": -3.0, "heating to 298 K": -2.2}, "PBE0-D3(BJ)_entropy_at_298_K_J_per_mol_K": 103, "ωB97M-V_Gibbs_energy_at_1_bar_kJ_per_mol": {"298 K": -26, "500 K": -51, "700 K": -75}, "D3(BJ)_dispersion's_part_of_PBE0's_value_kJ_per_mol": 9.0}, "the_broken_bond_in_PBE0-D3(BJ)": {"ligand": "C2H4", "binds": "not bonded to the centre", "distances_Å": {"B–C": [3.477, 3.484]}, "sum_of_those_bonds'_orders": 0.0, "ligand's_intrinsic_charge_e": 0.01, "ligand's_Bader_charge_e": 0.01, "electronic_energy_to_part_the_unrelaxed_fragments_kJ_per_mol": 10, "their_relaxation_afterwards_kJ_per_mol": {"the rest": 0, "the ligand": 0}}, "ceilings_on_the_rate": {"method": "A rough ceiling, as no path was searched: the equilibrium constant, times the rate at which the two products would rejoin if every collision of hard spheres 5 Å across did so, and at most kT/h. A barrier to rejoining, a change of spin or the need to line up makes the real rate lower, perhaps by powers of ten. It's the forward rate alone, in the high-pressure limit, so a small molecule at a reactor's pressure can be far slower, and a surface far faster. The rates aren't checked against measurements, and an error of 10 kJ/mol changes one 8-fold at 300 °C. The methods share their entropies, whose error can be tenfold too, and isn't in the spread.", "200 °C": "In every method it's at the cap that kT/h sets, 10^13.0 per s, so the energies don't limit it.", "300 °C": "In every method it's at the cap that kT/h sets, 10^13.1 per s, so the energies don't limit it.", "400 °C": "In every method it's at the cap that kT/h sets, 10^13.1 per s, so the energies don't limit it."}, "species": [{"species": "BMe3(C2H4)", "name": "(ethylene)trimethylboron", "formula": "C5H13B", "spin": "singlet", "starts_relaxed": {"by the learned potential": 48, "by DFT, until clearly higher": 4}, "in_PBE0-D3(BJ)": {"bonds_to_the_centre": [{"ligand": "Me", "count": 3, "distances_Å": {"B–C": 1.569}, "bond_order": 1.03, "relaxed_force_constant_N_per_m": 364, "ligand's_intrinsic_charge_e": -0.14}, {"ligand": "C2H4", "count": 1, "binds": "not bonded to the centre", "distances_Å": {"B–C": [3.477, 3.484]}, "sum_of_those_bonds'_orders": 0.0, "ligand's_intrinsic_charge_e": 0.01}], "angles_degrees": {"C–B–C": [120, 121]}, "centre's_charge_e": {"intrinsic": 0.41, "Bader": 2.01}, "dipole_moment_D": 0.12, "highest_filled_level_eV": -7.98, "orbital_gap_eV": 7.76, "zero_point_energy_kJ_per_mol": 432.6, "entropy_at_298_K_J_per_mol_K": 438, "strongest_harmonic_infrared_bands_[cm⁻¹,km/mol]": [[972, 124], [1181, 75], [1326, 258], [3088, 57], [3127, 68]], "atoms_Å": "B 0.000 0.000 0.000; C 1.457 0.401 -0.420; H 1.595 1.478 -0.539; H 1.623 -0.031 -1.418; H 2.242 0.004 0.226; C -0.266 -1.332 0.785; H 0.558 -1.649 1.426; H -1.194 -1.326 1.361; H -0.388 -2.119 0.026; C -1.212 0.885 -0.458; H -1.402 1.589 0.364; H -2.141 0.328 -0.599; H -1.016 1.494 -1.344; C 0.847 2.055 2.673; C 0.014 1.214 3.266; H 0.496 2.968 2.205; H 1.912 1.864 2.629; H -1.052 1.403 3.307; H 0.364 0.300 3.730"}}, {"species": "BMe3", "name": "trimethylborane", "formula": "C3H9B", "spin": "singlet", "starts_relaxed": {"by the learned potential": 16, "by DFT, until clearly higher": 1}, "in_PBE0-D3(BJ)": {"bonds_to_the_centre": [{"ligand": "Me", "count": 3, "distances_Å": {"B–C": 1.568}, "bond_order": 1.03, "relaxed_force_constant_N_per_m": 368, "ligand's_intrinsic_charge_e": -0.14}], "angles_degrees": {"C–B–C": [120]}, "centre's_charge_e": {"intrinsic": 0.41, "Bader": 2.01}, "dipole_moment_D": 0.0, "highest_filled_level_eV": -8.5, "orbital_gap_eV": 8.29, "zero_point_energy_kJ_per_mol": 295.4, "entropy_at_298_K_J_per_mol_K": 322, "strongest_harmonic_infrared_bands_[cm⁻¹,km/mol]": [[985, 27], [1180, 108], [1324, 262], [3081, 29], [3124, 89]], "atoms_Å": "B 0.000 0.000 0.000; C 1.081 -0.205 -1.118; H 1.787 0.635 -1.079; H 0.628 -0.141 -2.113; H 1.655 -1.131 -1.052; C -0.105 -1.022 1.185; H 0.853 -1.059 1.718; H -0.892 -0.817 1.913; H -0.245 -2.036 0.796; C -0.974 1.227 -0.068; H -1.012 1.754 0.891; H -1.993 0.848 -0.220; H -0.764 1.949 -0.860"}}, {"species": "C2H4", "name": "ethylene", "formula": "C2H4", "smiles": "C=C", "spin": "singlet"}], "notes_on_the_results": {"remarks": ["In the lowest form found, C2H4 is only loosely held, over 1.3 times the sum of the covalent radii from the centre."]}, "run_times": ["search over shapes, conformers and spins, with the learned potential OrbMol-v2, 3 runs (6 to 19 atoms): 14 to 77 s each on 4 vCPUs (AMD EPYC).", "PBE0-D3(BJ) relaxations and vibrations, in the DFT code (19 atoms): 86 s on 8 vCPUs (AMD EPYC).", "single points in four functionals, with PBE0's charges and bond orders, in the DFT code (19 atoms): 84 s on 8 vCPUs (AMD EPYC).", "PBE0-D3(BJ) relaxations and vibrations, in the DFT code, 2 runs (6 to 13 atoms): 10 to 20 s each on 4 vCPUs (AMD EPYC).", "single points in four functionals, with PBE0's charges and bond orders, in the DFT code, 2 runs (6 to 13 atoms): 17 to 42 s each on 4 vCPUs (AMD EPYC).", "CCSD(T) in a triple-zeta basis, and MP2 in a quadruple-zeta one, in the DFT code (19 atoms): 154 s on 16 vCPUs (AMD EPYC).", "CCSD(T) in a triple-zeta basis, and MP2 in a quadruple-zeta one, in the DFT code (13 atoms): 21 s on 8 vCPUs (AMD EPYC).", "CCSD(T) in a triple-zeta basis, and MP2 in a quadruple-zeta one, in the DFT code (6 atoms): 5 s on 4 vCPUs (AMD EPYC).", "PBE0-D3(BJ) single points of the two unrelaxed fragments, in the DFT code (13 atoms): 6 s on 4 vCPUs (AMD EPYC)."]}